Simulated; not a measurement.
{"formula": "NaInTa(PO4)3", "space_group": "R3c", "property": "relaxed structure and formation energy", "method": {"name": "r²SCAN", "program": "dft", "known_error": "On oxides and halides in our tests, it missed measured formation enthalpies by 0.07 eV per atom and volumes by 1% on average. Its competing phases and elements may have used any of our builds. Put on one zero, their energies agreed within 0.13 meV per atom in nine of ten, but about one magnetic run in fifty ended in another state."}, "notes": ["The values with spin–orbit coupling rest on a further run, with no atom moved. All the others leave it out.", "The hull is built from a list of measured and predicted phases of these elements, in the same method. Most of those were relaxed by a learned potential and then loosely by DFT, which in a few left the potential's cell as it was.", "In our tests the cohesive energies of 22 transition metals missed by 0.4 eV per atom on average, and a compound carries its elements' errors in proportion.", "A label such as O1 counts that element's sites, in the structure's order.", "Our list of phases has no other structure of this formula, so none was compared.", "The relaxed crystal is itself among the listed phases, one from the Materials Project.", "In a wide-gap oxide of Ti, V, Nb, Ta, Mo or W, the gap in r²SCAN is typically 0 to 15% below the measured edge of absorption, by our tests."], "values": {"formation_energy_eV_per_atom": -2.512, "energy_above_hull_meV_per_atom": 21, "cohesive_energy_eV_per_atom": 5.61, "band_gap_eV": 3.84, "gap_is_direct": true, "least_direct_gap_eV": 3.84, "density_g_per_cm3": 4.07, "volume_Å3_per_atom": 13.7, "magnetic_order": "none", "formation_energy_with_spin_orbit_eV_per_atom": -2.511, "band_gap_with_spin_orbit_eV": 3.76, "least_direct_gap_with_spin_orbit_eV": 3.76, "dimensions_of_bonding": 3, "is_polar": true, "nearest_neighbours_Å": {"P–O": 1.49, "Ta–O": 1.97, "In–O": 2.05, "Na–O": 2.45}, "neighbours": {"Na": "6 O (3 at 2.45 and 3 at 2.53 Å)", "In": "6 O (3 at 2.05 and 3 at 2.12 Å) [InO₆ octahedron, angles 85 to 97°]", "Ta": "6 O (3 at 1.97 and 3 at 2.00 Å) [TaO₆ octahedron, angles 83 to 95°]", "P": "4 O at 1.49 to 1.58 Å", "O1": "1 P at 1.49 Å and 1 In at 2.05 Å (P–O–In 152°)", "O2": "1 P at 1.57 Å, 1 Ta at 2.00 Å (P–O–Ta 140°) and 1 Na at 2.53 Å", "O3": "1 P at 1.51 Å, 1 In at 2.12 Å (P–O–In 144°) and 1 Na at 2.45 Å", "O4": "1 P at 1.58 Å and 1 Ta at 1.97 Å (P–O–Ta 159°)"}, "shortest_distances_of_other_pairs_Å": {"Na–In": 3.12, "Na–Ta": 3.31}, "lowest_mixture_of_other_formulas": [{"formula": "NaInP2O7", "space_group": "P2_1/c", "share_of_atoms": 0.611, "formation_energy_eV_per_atom": -2.357, "structure_is_from": "the Materials Project"}, {"formula": "TaO(PO4)", "space_group": "Pnma", "share_of_atoms": 0.389, "formation_energy_eV_per_atom": -2.812, "structure_is_from": "the Materials Project"}], "energy_above_that_mixture_meV_per_atom": 21}, "structure": {"cell": {"a": 8.777, "c": 22.171}, "sites": [["Na", "6a", 0, 0, 0.001], ["In", "6a", 0, 0, 0.1417], ["Ta", "6a", 0, 0, 0.3517], ["P", "18b", 0.0433, 0.3709, 0.4119], ["O", "18b", 0.0067, 0.2053, 0.6885], ["O", "18b", 0.0363, 0.1892, 0.4101], ["O", "18b", 0.1473, 0.4752, 0.7488], ["O", "18b", 0.1583, 0.4706, 0.4687]], "relaxed_in": "r²SCAN", "before_relaxation": {"source": "a calculated one from the Materials Project", "space_group": "R3c", "cell": {"a": 8.809, "c": 23.007}, "sites": [["Na", "6a", 0, 0, 0], ["In", "6a", 0, 0, 0.1439], ["Ta", "6a", 0, 0, 0.3501], ["P", "18b", 0.0432, 0.3762, 0.4119], ["O", "18b", 0.0273, 0.2132, 0.6907], ["O", "18b", 0.0329, 0.1919, 0.405], ["O", "18b", 0.1536, 0.474, 0.752], ["O", "18b", 0.1638, 0.4673, 0.4668]]}}, "notes_on_the_results": {"notes": ["DFT reaches this structure both by itself and after a learned potential has taken the relaxation's first steps. No distortion of lower symmetry was looked for, except any that an order of spins or orbitals brings, so the crystal may be unstable against one.", "Through its 6 O, Na shares faces with 1 In and 1 Ta, and corners with 6 P. Through its 6 O, In shares a face with 1 Na, and corners with 6 P. Through its 6 O, Ta shares a face with 1 Na, and corners with 6 P. Through its 4 O, P shares corners with 2 Na, 2 In and 2 Ta.", "The formation energy is relative to bcc Na, tetragonal In, bcc Ta, black P (measured enthalpies usually start from red P or else from white P, which lies higher) and O₂ molecules.", "No moments survive from a start with parallel spins.", "The band gap is direct, at Γ."]}, "run_times": {"relaxation_and_ground_state": ["The learned potential PET-MAD, first guess at the structure, which DFT may not use (36 atoms): 18 s on 4 vCPUs (AMD EPYC).", "r²SCAN single point, 3 runs (36 atoms): from 19 s (16 k-points) to 61 s (25 k-points, spin-polarised) on 4 vCPUs (Intel Xeon), summing to 2.2 min.", "r²SCAN single point (36 atoms, 108 k-points): 12 s on 16 vCPUs (Intel Xeon).", "r²SCAN relaxation, 2 runs (36 atoms): 20 s (16 k-points, 8 steps) and 29 s (25 k-points, 5 steps) on 16 vCPUs (Intel Xeon).", "r²SCAN single point with band energies (36 atoms, 25 k-points, bands at 35 k-points): 18 s on 16 vCPUs (Intel Xeon).", "r²SCAN single point with band energies (36 atoms, 25 k-points, bands at 3 k-points): 27 s on 4 vCPUs (Intel Xeon).", "r²SCAN+SOC single point with band energies (36 atoms, 16 k-points, bands at 7 k-points): 14 s on 16 vCPUs (AMD EPYC).", "Together these used 37 vCPU-minutes."]}}